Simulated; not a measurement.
{"material": "amorphous Si₈₃La₁₇ oxide", "family": "silicate glasses and oxynitrides", "design": {"base": "Si", "second": "La", "second_percent": 17, "third": null, "third_percent": 0, "fourth": null, "fourth_percent": 0, "nitrogen": 0}, "nominal_atomic_percent": {"La": 5.83, "O": 65.69, "Si": 28.47}, "method": "One cell of this glass, which learned potentials quenched from the melt and DFT then relaxed. One cell's values scatter about the glass's. Springs kept the hot anions from pairing. So fast a quench leaves more disorder than a real glass has, and the composition may really crystallise or unmix. VASP then calculated the cells in r²SCAN+rVV10 at one k-point, without spin. A cell counts as relaxed if no force is over 0.15 eV/Å. A learned potential proposes how the ions follow a strain or a field, and directions in which it slides are pinned. That can leave one cell's modulus a fifth too high. The moduli are Voigt's averages, an upper bound. Neighbours are counted within 1.32 times the cation's usual distance to its three nearest anions, and their means are over the cations. The mean bond length averages each kind of bond's median. The formation energy is from the elements' crystals and molecules, whose runs had their own cutoff and k-meshes, with no correction. The electrons' responses are plain r²SCAN's. The spectrum is of independent electrons on a finer mesh, with the empty bands raised by HSE06's shift. Tauc's line is fitted where α is 30,000 to 100,000 per cm, and no gap is given where it ends well below the cells' lowest transitions. The index is at 633 nm, from ε∞ in a finite field, with that spectrum's dispersion.", "check_against_measurements": {"summary": "Against measurements on dense films and bulk glasses of oxides and oxynitrides, this method's mean error, and its root-mean-square error in a change, were: density 1% low and 5% (45 cases); Young's modulus 18% low and 21% (29 cases); index 1% high and 3% (34 cases); dielectric constant κ 3% low and 37% (76 cases); Tauc gap 13% low and 23% (31 cases, and 1 with no value). Over amorphous materials of all sorts, they were 1% high and 2% for 50 bond lengths, and 1% high and 13% for 53 coordination numbers. No formation energy or thermal conductivity was compared.", "properties": {"density": {"bar": "met", "least_change_taken_as_resolved": "12%"}, "Young's modulus": {"bar": "missed, with an error in a change of 21% (23% among films), against a bar of 11% and 64% for predicting no change", "least_change_taken_as_resolved": "26%"}, "refractive index": {"bar": "missed, with an error in a change of 4.1% among films, against a bar of 3.5% and 19% for predicting no change", "least_change_taken_as_resolved": "7%"}, "dielectric constant κ": {"bar": "missed, with an error in a change of 37% (45% among films), against a bar of 15% and 90% for predicting no change", "least_change_taken_as_resolved": "45%"}, "Tauc gap": {"bar": "missed, with an error in a change of 23%, against a bar of 9% and 39% for predicting no change", "least_change_taken_as_resolved": "26%"}, "mean bond length": {"bar": "missed, with an error in a change of 2.7% among films, against a bar of 2% and 22% for predicting no change", "least_change_taken_as_resolved": "4%"}, "mean coordination number": {"bar": "missed, with an error in a change of 13% (15% among films), against a bar of 10% and 69% for predicting no change", "least_change_taken_as_resolved": "17%"}}}, "atoms_in_the_cell": {"La": 6, "O": 65, "Si": 28}, "density_g_per_cm3": 3.056, "youngs_modulus_gpa": 77.741, "mean_coordination": 4.5, "mean_bond_length_angstrom": 1.848, "formation_energy_ev_per_atom": -3.115, "static_dielectric_constant": 5.822, "refractive_index": 1.581, "tauc_gap_ev": 6.855, "bulk_modulus_gpa": 52.635, "shear_modulus_gpa": 31.001, "electronic_dielectric_constant": 2.468, "hse06_gap_between_levels_at_gamma_ev": 6.289, "failures": [], "structure_from_the_learned_potential": {"cubic_cell_side_angstrom": 11.301, "positions_angstrom": {"La": [[5.136, 1.996, 7.337], [4.85, 7.81, 10.134], [7.092, 4.91, 7.194], [4.232, 0.133, 10.583], [2.759, 3.387, 2.236], [2.001, 11.269, 4.092]], "O": [[4.556, 5.838, 4.2], [6.369, 1.092, 5.077], [6.866, 2.515, 0.469], [10.016, 7.604, 0.637], [11.012, 0.87, 10.437], [4.159, 5.87, 6.751], [8.745, 0.63, 6.106], [9.99, 0.78, 2.122], [3.554, 5.432, 1.462], [4.315, 8.97, 6.102], [4.682, 3.984, 8.375], [8.417, 10.353, 1.0], [0.242, 5.524, 0.529], [8.653, 9.977, 9.545], [1.116, 0.02, 8.494], [3.862, 9.497, 8.676], [1.824, 2.067, 6.655], [2.052, 9.886, 2.338], [6.641, 6.295, 9.065], [4.811, 10.589, 4.084], [8.579, 1.63, 10.179], [3.478, 6.294, 9.267], [5.824, 8.184, 4.11], [9.094, 7.641, 4.038], [6.07, 1.211, 2.565], [0.113, 7.178, 2.723], [9.524, 7.528, 9.358], [3.73, 9.16, 0.359], [9.68, 5.137, 4.326], [6.209, 10.221, 10.686], [7.151, 5.946, 4.533], [0.068, 8.38, 5.047], [10.604, 3.455, 10.245], [10.135, 2.556, 4.02], [8.705, 6.336, 6.483], [1.343, 7.995, 0.544], [1.771, 10.631, 11.096], [3.08, 11.133, 6.695], [9.144, 3.372, 6.197], [7.615, 8.159, 11.096], [7.399, 2.36, 7.56], [1.605, 3.284, 0.343], [5.467, 3.835, 5.736], [3.297, 1.361, 8.752], [6.001, 6.445, 2.173], [8.397, 5.7, 11.002], [3.843, 1.657, 3.993], [0.467, 10.834, 5.716], [11.153, 9.526, 9.856], [5.441, 3.82, 2.183], [1.042, 1.771, 2.928], [6.815, 9.998, 5.728], [2.136, 4.496, 7.706], [5.919, 1.494, 9.544], [2.853, 4.092, 5.208], [4.227, 1.921, 0.892], [5.719, 5.321, 11.244], [1.758, 8.889, 6.986], [10.282, 9.605, 2.855], [7.286, 3.851, 9.614], [10.052, 1.876, 8.115], [0.337, 4.014, 5.708], [10.602, 3.307, 1.57], [8.18, 10.932, 3.668], [10.358, 9.201, 7.406]], "Si": [[3.241, 9.527, 7.207], [0.148, 3.904, 0.291], [8.722, 6.331, 4.9], [10.568, 8.213, 3.651], [10.082, 1.999, 9.749], [7.004, 5.3, 10.273], [2.22, 0.862, 7.687], [0.616, 10.92, 9.994], [1.753, 3.685, 6.373], [9.892, 9.061, 8.954], [5.117, 5.28, 1.452], [7.126, 2.309, 10.184], [7.625, 11.299, 5.135], [10.193, 3.793, 5.032], [10.79, 2.087, 2.611], [5.903, 6.629, 3.764], [4.281, 4.877, 5.464], [2.207, 9.344, 0.851], [0.304, 9.373, 6.335], [3.597, 5.163, 8.171], [5.444, 9.416, 5.043], [9.185, 10.716, 2.387], [8.922, 7.213, 10.842], [5.66, 2.348, 1.488], [7.722, 9.801, 10.915], [0.164, 7.035, 1.098], [8.85, 1.979, 7.022], [5.226, 0.882, 3.899]]}}, "structure_relaxed_by_dft": {"cubic_cell_side_angstrom": 11.306, "positions_angstrom": {"La": [[5.133, 1.992, 7.352], [4.864, 7.826, 10.134], [7.098, 4.909, 7.189], [4.225, 0.127, 10.583], [2.771, 3.363, 2.209], [2.003, 11.273, 4.11]], "O": [[4.56, 5.822, 4.192], [6.375, 1.088, 5.096], [6.881, 2.507, 0.464], [10.011, 7.61, 0.642], [11.032, 0.891, 10.444], [4.168, 5.864, 6.749], [8.757, 0.619, 6.118], [9.981, 0.788, 2.112], [3.549, 5.429, 1.471], [4.334, 8.975, 6.117], [4.699, 3.986, 8.385], [8.4, 10.368, 0.998], [0.238, 5.534, 0.539], [8.645, 9.978, 9.544], [1.121, 0.008, 8.501], [3.861, 9.513, 8.687], [1.821, 2.072, 6.662], [2.046, 9.903, 2.346], [6.646, 6.297, 9.069], [4.833, 10.587, 4.083], [8.587, 1.624, 10.172], [3.499, 6.308, 9.269], [5.832, 8.171, 4.118], [9.092, 7.65, 4.041], [6.093, 1.219, 2.581], [0.106, 7.194, 2.73], [9.529, 7.529, 9.371], [3.728, 9.164, 0.361], [9.692, 5.141, 4.325], [6.201, 10.22, 10.679], [7.156, 5.931, 4.521], [0.061, 8.419, 5.044], [10.595, 3.474, 10.245], [10.161, 2.561, 4.017], [8.703, 6.335, 6.476], [1.331, 8.012, 0.55], [1.767, 10.636, 11.107], [3.091, 11.145, 6.699], [9.135, 3.364, 6.186], [7.611, 8.165, 11.103], [7.407, 2.354, 7.58], [1.604, 3.289, 0.319], [5.463, 3.817, 5.736], [3.29, 1.364, 8.756], [6.001, 6.448, 2.162], [8.383, 5.703, 11.024], [3.85, 1.653, 4.0], [0.476, 10.864, 5.747], [11.141, 9.541, 9.876], [5.451, 3.821, 2.177], [1.049, 1.76, 2.911], [6.831, 9.992, 5.739], [2.15, 4.498, 7.716], [5.917, 1.485, 9.555], [2.847, 4.088, 5.21], [4.252, 1.9, 0.898], [5.71, 5.314, 11.242], [1.766, 8.899, 6.982], [10.273, 9.614, 2.839], [7.288, 3.85, 9.616], [10.065, 1.885, 8.114], [0.326, 4.023, 5.734], [10.617, 3.31, 1.565], [8.18, 10.937, 3.671], [10.37, 9.209, 7.417]], "Si": [[3.249, 9.537, 7.209], [0.147, 3.916, 0.281], [8.723, 6.33, 4.89], [10.563, 8.232, 3.653], [10.091, 2.009, 9.75], [6.999, 5.297, 10.277], [2.211, 0.862, 7.689], [0.612, 10.93, 10.004], [1.751, 3.691, 6.381], [9.892, 9.064, 8.961], [5.115, 5.28, 1.447], [7.134, 2.306, 10.178], [7.635, 11.298, 5.143], [10.197, 3.795, 5.035], [10.797, 2.085, 2.603], [5.905, 6.618, 3.757], [4.28, 4.867, 5.461], [2.204, 9.354, 0.858], [0.306, 9.391, 6.346], [3.612, 5.166, 8.178], [5.46, 9.41, 5.048], [9.175, 10.728, 2.38], [8.917, 7.214, 10.852], [5.684, 2.346, 1.494], [7.717, 9.809, 10.917], [0.156, 7.047, 1.104], [8.855, 1.977, 7.027], [5.238, 0.879, 3.909]]}}, "run_times": ["melt and quench on the learned potential PET-MAD-S 1.6 (with VASP's single points, to correct its pressure), 6 runs (99 to 102 atoms): 3,174 to 8,653 s each on 4 vCPUs (AMD EPYC, Intel Xeon).", "r²SCAN+rVV10 relaxation in VASP, 6 runs (99 to 102 atoms): 414 to 1,107 s each on 16 vCPUs (AMD EPYC, Intel Xeon).", "r²SCAN response to a field in VASP, 4 runs (99 to 102 atoms): 1,053 to 1,669 s each on 16 vCPUs (AMD EPYC, Intel Xeon).", "r²SCAN response to a field in VASP (again, by damped steps, as the Born charges had missed their sum rule), 3 runs (99 to 102 atoms): 1,360 to 2,414 s each on 16 vCPUs (AMD EPYC, Intel Xeon).", "r²SCAN+rVV10 force constants in VASP, 4 runs (99 to 102 atoms): 517 to 941 s each on 16 vCPUs (AMD EPYC, Intel Xeon).", "r²SCAN+rVV10 elastic constants in VASP, 6 runs (99 to 102 atoms): 922 to 2,128 s each on 16 vCPUs (AMD EPYC, Intel Xeon).", "HSE06 levels in VASP, 4 runs (99 to 102 atoms): 158 to 384 s each on 16 vCPUs (AMD EPYC, Intel Xeon).", "r²SCAN optical spectrum in VASP, 4 runs (99 to 102 atoms): 539 to 1,226 s each on 16 vCPUs (AMD EPYC, Intel Xeon)."]}